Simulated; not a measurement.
{"formula": "Cu5Au5Al2", "space_group": "C2/m", "property": "Bader charges", "method": {"name": "r²SCAN, with Bader's analysis of the density", "program": "our DFT code", "known_error": "In our tests on over 100 crystals, our DFT code's and VASP's mean charges of an element differed by 0.01 e in the median, and by about 0.3 e at most, in perchlorates, where our DFT code's match a calculation with all the electrons."}, "notes": ["Sites are numbered by element in the order of the structure's list, and are given only where an element's atoms differ by 0.05 e or more.", "A Bader charge is not an oxidation state: in a salt it's usually smaller, and in an alloy it also counts how the atoms share the space.", "Our own script averages the atoms' charges, and gives any maximum of the density on a bond between two like atoms of a non-metal or metalloid to those atoms.", "Electrons between the atoms, as in an electride, count as an atom's unless the density has a maximum there.", "The values leave out spin–orbit coupling."], "structure": {"cell": {"a": 11.573, "b": 3.812, "c": 8.797, "beta": 116.01}, "sites": [["Cu", "2a", 0, 0, 0], ["Cu", "4i", 0.0776, 0, 0.7423], ["Cu", "4i", 0.1654, 0, 0.5009], ["Au", "2d", 0, 0.5, 0.5], ["Au", "4i", 0.2375, 0, 0.2571], ["Au", "4i", 0.35, 0, 0.0202], ["Al", "4i", 0.416, 0, 0.7406]], "relaxed_in": "r²SCAN", "starting_structure": "a calculated one from the Alexandria database"}, "values": {"mean_charges_e": {"Cu": 0.1, "Au": -0.83, "Al": 1.82}, "charges_of_unlike_sites_e": {"Cu1": 0.17, "Cu2": 0.12, "Cu3": 0.05, "Au1": -0.9, "Au2": -0.91, "Au3": -0.72}, "mean_basin_volumes_Å3": {"Cu": 12.1, "Au": 20.0, "Al": 6.9}}, "ground_state": {"method": "r²SCAN", "program": "our DFT code", "energy_above_hull_meV_per_atom": 11, "magnetic_order": "none"}, "run_times": {"this_property": ["Our DFT code, r²SCAN single point with Bader charges (12 atoms, 525 k-points): 34 s on 16 vCPUs (Intel Xeon)."]}}